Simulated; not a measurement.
{"formula": "BaCuSi4O10", "space_group": "P4/ncc", "property": "lattice thermal conductivity", "of": {"temperature_K": 300}, "method": {"name": "the phonons' Boltzmann equation by relaxation times, with three-phonon and isotope scattering but none by spins, and wave-like tunnelling between branches, on forces from r²SCAN", "program": "The DFT code and phono3py 4.13, with our own scripts for the force constants", "known_error": "In our tests near 300 K, some in PBEsol, crystals that were too anharmonic for this method or had imaginary modes came out at 0.3 to 4 times the measured value."}, "notes": ["The forces are those of the ferromagnetic state that was calculated, at 0 K. Heat that the spins carry is left out, and so is their scattering of phonons. That scattering would lower the lattice's part, above all where the spins are disordered. In our test at 300 K, MnF₂, MnO and MnTe, and NiO and Fe₂O₃ with a U, came out at 0.7 to 1.4 times their measured conductivities, but Cr₂O₃ at 3.4 times.", "An element's sites are numbered in the order in which the structure lists them.", "Wavevectors q are in the reciprocal axes of the conventional cell.", "The remaining notes are on the crystal's structure and ground state.", "r²SCAN can choose the wrong magnetic order, or give one to a crystal that really has none."], "caution": "Some of these results are doubtful; see the notes after them.", "structure": {"origin_choice": 2, "cell": {"a": 7.452, "c": 16.291}, "sites": [["Ba", "4b", 0.75, 0.25, 0], ["Cu", "4c", 0.25, 0.25, 0.0954], ["Si", "16g", 0.016, 0.0629, 0.3455], ["O", "8f", 0.527, 0.473, 0.25], ["O", "16g", 0.0006, 0.2218, 0.8637], ["O", "16g", 0.0283, 0.1178, 0.0911]], "relaxed_in": "r²SCAN", "starting_structure": "a measured one from the Crystallography Open Database"}, "values": {"conductivity_W_per_m_K": null}, "ground_state": {"method": "r²SCAN", "program": "dft", "energy_above_hull_meV_per_atom": 4, "magnetic_order": "ferromagnetic", "kind_of_order_is_decided_in_this_method": false}, "notes_on_the_results": {"notes": ["The conductivity isn't settled, since the fitted force constants give imaginary phonons, among them one of 16i cm⁻¹ at q = (1/6, 1/6, 0) (in the Brillouin zone of P4/ncc), with 65% of its kinetic energy on O (34% on O3 and 21% on O1), 15% on Cu and 13% on Si, so the crystal may be unstable at 0 K in this method, though the error from the fit or the k-points can be as large in a soft mode.", "With the imaginary modes simply left out, phono3py gives 1.4 W/(m K) at 300 K, as a mean over directions, with principal values from 0.80 to 1.6. That is by relaxation times and tunnelling, and without four-phonon scattering. It may be far off, and counts as no value. In our test in DFT, five real crystals with modes of up to 110i cm⁻¹ came out at 0.3 to 1.9 times their measured conductivities.", "Its harmonic spectrum, by frozen waves, leaves it unsettled whether any mode is imaginary. The lowest came out at 10i cm⁻¹ at M.", "The remaining notes are on the crystal's structure and ground state.", "The magnetic order is undecided, since the lowest states are too close to rank with confidence.", "Without a U, the gap in r²SCAN of a compound with moments on an open d shell can be several times too narrow."]}, "run_times": {"this_property": ["Drawing of randomly displaced supercells: 4 s on 4 vCPUs (Intel Xeon).", "r²SCAN single point, 26 runs (spin-polarised): from 40 s (192 atoms, 2 k-points) to 4.0 min (320 atoms, 3 k-points) on 16 vCPUs (AMD EPYC), summing to 42 min.", "PBEsol+U single point, 3 runs (64 atoms, spin-polarised): from 21 s (18 k-points) to 36 s (75 k-points) on 16 vCPUs (AMD EPYC), summing to 85 s.", "PBEsol+U search for the lowest filling of the orbitals (64 atoms, 4 k-points, spin-polarised, light settings): 6.0 min on 4 vCPUs (AMD EPYC).", "PBEsol+U relaxation (64 atoms, 18 k-points, spin-polarised, 5 steps): 41 s on 16 vCPUs (AMD EPYC).", "PBEsol+U single point with band energies, 2 runs (64 atoms, 75 k-points, spin-polarised): 55 s (bands at 16 k-points) and 66 s (bands at 18 k-points) on 16 vCPUs (AMD EPYC).", "PBEsol+U DFPT permittivity and Born charges with their ground state (64 atoms, 16 k-points, 16-point k-mesh for the field's response in a reduced basis, spin-polarised): 12 min on 32 vCPUs (Intel Xeon).", "phono3py, harmonic phonons, after a fit of force constants to given forces (64 atoms, 75 q-points): 2.7 min on 16 vCPUs (AMD EPYC).", "phono3py, phonon Boltzmann transport by relaxation times with three-phonon scattering, after a fit of force constants to given forces (64 atoms, 75 q-points): 6.2 min on 16 vCPUs (AMD EPYC).", "Together these used 22 vCPU-hours."]}}